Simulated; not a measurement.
{"formula": "Co2Ni", "space_group": "Pnma", "property": "Bader charges", "method": {"name": "r²SCAN, with Bader's analysis of the density", "program": "our DFT code", "known_error": "In our tests on over 100 crystals, our DFT code's and VASP's mean charges of an element differed by 0.01 e in the median, and by about 0.3 e at most, in perchlorates, where our DFT code's match a calculation with all the electrons."}, "notes": ["A Bader charge is not an oxidation state: in a salt it's usually smaller, and in an alloy it also counts how the atoms share the space.", "Our own script averages the atoms' charges, and gives any maximum of the density on a bond between two like atoms of a non-metal or metalloid to those atoms.", "Electrons between the atoms, as in an electride, count as an atom's unless the density has a maximum there.", "The remaining notes are on the crystal's structure and ground state.", "r²SCAN puts the magnetic metals Cr, Fe and Co too low in energy beside many of their compounds, so one that has been made can seem unstable, most of all where that element is among its competing phases.", "r²SCAN can give a metal moments that are too large, or that the real one lacks, and can choose the wrong order."], "structure": {"cell": {"a": 4.923, "b": 3.527, "c": 7.378}, "sites": [["Co", "4c", 0.1245, 0.25, 0.0847], ["Co", "4c", 0.1238, 0.25, 0.7532], ["Ni", "4c", 0.1234, 0.25, 0.419]], "relaxed_in": "r²SCAN", "starting_structure": "a calculated one from the Alexandria database"}, "values": {"mean_charges_e": {"Co": 0.09, "Ni": -0.18}, "mean_basin_volumes_Å3": {"Co": 10.6, "Ni": 10.9}}, "ground_state": {"method": "r²SCAN", "program": "our DFT code", "energy_above_hull_meV_per_atom": 23, "magnetic_order": "ferromagnetic"}, "notes_on_the_results": {"notes": ["The remaining notes are on the crystal's structure and ground state.", "Another structure of this formula, one from Alexandria in space group Cmcm, lies 8 meV per atom below the crystal."]}, "run_times": {"this_property": ["Our DFT code, r²SCAN single point with Bader charges (12 atoms, 700 k-points, spin-polarised): 84 s on 16 vCPUs (AMD EPYC)."]}}